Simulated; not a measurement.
{"formula": "La2NiPt0.5Ti0.5O6", "space_group": "P2_1/c", "property": "random alloy", "of": {"alloy": "La2NiPt1-xTixO6", "x": 0.5}, "method": {"name": "r²SCAN+U (U = 2.4 eV on Ni and 1.4 eV on Ti) on a special quasirandom cell of 120 atoms, at 0 K and without the entropy of mixing; the gap is HSE06's without spin–orbit coupling, from that cell's highest filled level to its lowest empty one", "program": "The DFT code, and icet 4.0 for the arrangement", "known_error": "In our tests on 44 magnetic insulators of 3d metals, HSE06 missed the measured gap, mostly an edge of absorption, by 0.7 eV on average, and was usually too wide."}, "notes": ["The gap is that of one small arrangement, whose outermost levels may lie on a few atoms, so it can differ in a larger cell.", "In our tests two codes' mixing energies differed by up to 1.3 meV per atom, which here would be 0.05 eV in the interaction parameter.", "r²SCAN+U can choose the wrong magnetic order for an end member, or give one to a crystal that really has none.", "Spin–orbit coupling is left out, which may narrow the gap.", "The cell has only 12 shared sites, so it is a rough stand-in for a random alloy.", "The distances are means over each shared site's 6 nearest atoms."], "structure": {"cell": {"a": 5.568, "b": 5.619, "c": 9.646, "beta": 125.19}, "sites": [["La", "4e", 0.2408, 0.0414, 0.7494], ["Ni", "2a", 0, 0, 0], [{"Pt": 0.5, "Ti": 0.5}, "2d", 0.5, 0, 0.5], ["O", "4e", 0.172, 0.2061, 0.457], ["O", "4e", 0.2508, 0.7151, 0.4558], ["O", "4e", 0.3359, 0.0187, 0.2543]], "relaxed_in": "r²SCAN+U", "starting_structure": "one between the relaxed La2NiPtO6 and La2NiTiO6, both begun in the structure of La2NiPtO6, which is a calculated one from the Open Quantum Materials Database"}, "values": {"band_gap_eV": 3.8, "mixing_energy_meV_per_atom": -0.2, "interaction_parameter_eV_per_shared_site": -0.01, "formation_energy_eV_per_atom": -2.857, "net_spin_moment_μB_per_atom": 0.0, "mean_sizes_of_spin_moments_in_atomic_spheres_μB": {"Ni": 1.68}, "density_g_per_cm3": 7.46, "volume_Å3_per_atom": 12.33, "volume_above_vegards_law_percent": 0.0, "mean_nearest_neighbour_distances_Å": {"Pt–O": 2.02, "Ti–O": 1.97}}, "ground_state": {"method": "r²SCAN+U", "program": "dft", "energy_above_hull_meV_per_atom": 0}, "notes_on_the_results": {"notes": ["The cell's spins were started in the antiferromagnetic order that was found for La2NiTiO6. No other start was tried, so a lower state may exist, and a real alloy's spins may be disordered. The mixing energy is taken from each end member's own lowest state, which for La2NiPtO6 is antiferromagnetic.", "The structure is the supercell's average, in La2NiPtO6's symmetry, and the atoms lie up to 0.07 Å from its sites. A learned potential took the relaxation's first steps, and DFT finished it.", "The formation energy is relative to double hcp La, Ni's fitted energy, fcc Pt, Ti's fitted energy and O₂'s fitted energy."]}, "run_times": {"this_property": ["r²SCAN+U single point, 4 runs (20 atoms): from 9 s (36 k-points, light settings) to 22 s (36 k-points, spin-polarised) on 4 vCPUs (AMD EPYC), summing to 62 s.", "r²SCAN+U single point, 10 runs (spin-polarised): from 9 s (20 atoms, 36 k-points, light settings) to 52 s (40 atoms, 80 k-points) on 16 vCPUs, summing to 3.5 min.", "r²SCAN+U relaxation (20 atoms, 36 k-points, spin-polarised, 6 steps): 11 s on 16 vCPUs (AMD EPYC).", "r²SCAN+U single point with band energies, 4 runs (40 atoms, spin-polarised): from 30 s (12 k-points, bands at 12 k-points) to 84 s (80 k-points, bands at 38 k-points) on 16 vCPUs (AMD EPYC), summing to 4.2 min.", "r²SCAN+U+SOC single point with band energies (40 atoms, 12 k-points, bands at 12 k-points): 6.3 min on 16 vCPUs (AMD EPYC).", "The learned potential PET-OMat, first guess at the structure, which DFT may not use (20 atoms): 7 s on 4 vCPUs (AMD EPYC).", "r²SCAN+U single point, 4 runs (20 atoms): from 8 s (36 k-points, light settings) to 18 s (36 k-points, spin-polarised) on 4 vCPUs (AMD EPYC), summing to 60 s.", "r²SCAN+U single point, 11 runs (spin-polarised): from 8 s (20 atoms, 36 k-points, light settings) to 8.2 min (120 atoms, 32 k-points) on 16 vCPUs (AMD EPYC), summing to 11 min.", "r²SCAN+U relaxation, 2 runs (spin-polarised, 5 steps): 10 s (20 atoms, 36 k-points) and 4.0 min (120 atoms, 8 k-points) on 16 vCPUs (AMD EPYC).", "r²SCAN+U single point with band energies, 5 runs (spin-polarised): from 53 s (40 atoms, 80 k-points, bands at 27 k-points) to 16 min (120 atoms, 32 k-points, bands at 39 k-points) on 16 vCPUs (AMD EPYC), summing to 42 min.", "The learned potential PET-OMat, relaxations of the shaken end members, with the choice of their supercell (120 atoms): 40 s on 4 vCPUs (AMD EPYC).", "icet and the learned potential PET-OMat, search for a special quasirandom structure, and its relaxation to start DFT from (120 atoms): 56 s on 4 vCPUs (AMD EPYC).", "HSE06 single point with band energies (120 atoms, 4 k-points, bands at 3 k-points, spin-polarised): 7.9 min on 32 vCPUs (AMD EPYC).", "Together these used 24 vCPU-hours.", "Of these, the runs added for a random alloy's supercell (methods run: r²SCAN+U, a learned potential, HSE06) used 22 vCPU-hours.", "A calculation may also rest on runs that weren't added for it.", "Its runs, timed or not, include those on its pure end members."]}}